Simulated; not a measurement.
{"series": "Rh(CH3)F5* → RhF5* + CH3*, on the clean faces of conductors", "what_changes": "the face", "about": "These values are gathered from the members' own records, and the series may have further members that aren't given here. A pair of members is compared in the methods that have both. The methods disagree on it if two put it in opposite orders, each by more than any stated margin, and it's otherwise too close to tell if one is within that margin. Signs are counted likewise. A percentage is null where the mean size is within the margin. Agreement between methods doesn't show that they're right.", "quantities": [{"quantity": "the reaction's energy, in eV", "methods_and_checks": ["Plane-wave PAW DFT. rev-vdW-DF2 made the structures and vibrations, from starts that learned potentials proposed, and r²SCAN+rVV10, optB88-vdW and RPBE are single points on those structures. optB88-vdW is close kin to rev-vdW-DF2, so their agreement shows little, and RPBE has no dispersion, so it binds large fragments too weakly. A star marks what is adsorbed. Each fragment is alone in its cell on a clean face, where a film that grows is crowded and rough. Energies are electronic, with no zero-point energy unless they say so. Against 9 binding energies of H, O and small molecules on Ru, Rh and Ir, derived from measurements, the mean absolute error was 0.33 eV (29% of the mean size) in rev-vdW-DF2, 0.49 (43%) in r²SCAN+rVV10, 0.33 (29%) in optB88-vdW and 0.29 (25%) in RPBE. In rev-vdW-DF2, all of them were too strong. RPBE's error is mostly that of NH₃ and two alkanes, which it binds too weakly or not at all. In rev-vdW-DF2, 7 differences between them of over 0.2 eV (0.61 on average) were 25% off, and 100% had the right sign. So rev-vdW-DF2 missed our pass mark (0.2 eV and 25%, with differences under 50% off and 85% right in sign). Trends between faces are barely tested. No measured case had a halogen, a precursor or a large ligand, or was on Mo or a compound. In all 26 whole reactions that were checked against tabulated enthalpies (of metal halides, carbonyls and RuO₄), all four methods put the way from the gaseous precursor to the film too far uphill, by a mean 1.6 to 1.9 eV a molecule (47% to 57% of the mean size). Their spread doesn't show this error, and how it's shared among the steps is unknown."], "members": [{"member": "Rh(111)", "note": "Rh(CH3)F5* has a moment, but r²SCAN+rVV10 would make the whole slab a magnet. So that method ran without spin, and its energy includes rev-vdW-DF2's change with spin, of -0.12 eV.", "rev-vdW-DF2": -0.6, "optB88-vdW": -0.41, "RPBE": 0.16}, {"member": "RhAl(110)", "rev-vdW-DF2": -1.24, "r²SCAN+rVV10": -1.49, "optB88-vdW": -1.27, "RPBE": -0.92}]}, {"quantity": "the barrier, as the rise from the reactants to the highest of them, the top and the products, in eV"}]}